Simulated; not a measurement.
{"formula": "CoZn7", "space_group": "Fm-3m", "property": "Bader charges", "method": {"name": "r²SCAN, with Bader's analysis of the density", "program": "our DFT code", "known_error": "In our tests on over 100 crystals, our DFT code's and VASP's mean charges of an element differed by 0.01 e in the median, and by about 0.3 e at most, in perchlorates, where our DFT code's match a calculation with all the electrons."}, "notes": ["A Bader charge is not an oxidation state: in a salt it's usually smaller, and in an alloy it also counts how the atoms share the space.", "Our own script averages the atoms' charges, and gives any maximum of the density on a bond between two like atoms of a non-metal or metalloid to those atoms.", "Electrons between the atoms, as in an electride, count as an atom's unless the density has a maximum there.", "The remaining notes are on the crystal's structure and ground state.", "r²SCAN puts the magnetic metals Cr, Fe and Co too low in energy beside many of their compounds, so one that has been made can seem unstable, most of all where that element is among its competing phases.", "r²SCAN can give a metal moments that are too large, or that the real one lacks, and can choose the wrong order."], "structure": {"cell": {"a": 7.517}, "sites": [["Co", "4a", 0, 0, 0], ["Zn", "4b", 0.5, 0.5, 0.5], ["Zn", "24d", 0, 0.25, 0.25]], "relaxed_in": "r²SCAN", "starting_structure": "a calculated one from the Alexandria database"}, "values": {"mean_charges_e": {"Co": -0.13, "Zn": 0.02}, "mean_basin_volumes_Å3": {"Co": 13.4, "Zn": 13.3}}, "ground_state": {"method": "r²SCAN", "program": "our DFT code", "energy_above_hull_meV_per_atom": 74, "magnetic_order": "ferromagnetic"}, "run_times": {"this_property": ["Our DFT code, r²SCAN single point with Bader charges (8 atoms, 1,024 k-points, spin-polarised): 45 s on 4 vCPUs (AMD EPYC)."]}}